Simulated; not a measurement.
{"formula": "Fe2Mo3O12", "space_group": "Pbcn", "property": "band gap and magnetic moments under pressure", "method": {"name": "r²SCAN+U (U = 2.5 eV on Fe and 2.7 eV on Mo), from cells of slightly less and more volume with the shape and atoms relaxed, at 0 K", "program": "dft", "known_error": "In our tests of r²SCAN on nine mostly stiff crystals without moments, the gap's dE/d ln V was on average 1.0 eV from the measured one and its dE/dP 7 meV per GPa, though a soft crystal's error per GPa can be many times that, and those tests say nothing of a magnet's slopes."}, "notes": ["The remaining notes are on the crystal's structure and ground state.", "In our tests on oxides, the gap in r²SCAN with a U missed measured ones by 0.5 eV on average, and was about as often too wide as too narrow.", "r²SCAN+U can choose the wrong magnetic order, or give one to a crystal that really has none."], "caution": "Some of these results are doubtful; see the notes after them.", "values": {"gap_slope_with_pressure_meV_per_GPa": 21.8, "gap_slope_with_log_volume_eV": -0.72, "least_direct_gap_slope_with_log_volume_eV": -0.44, "log_moment_slope_with_log_volume": 0.03, "hydrostatic_bulk_modulus_GPa": 33.1}, "structure": {"cell": {"a": 12.863, "b": 9.324, "c": 9.394}, "sites": [["Fe", "8d", 0.1198, 0.2508, 0.0364], ["Mo", "4c", 0, 0.5227, 0.25], ["Mo", "8d", 0.1457, 0.0992, 0.3776], ["O", "8d", 0.0239, 0.1747, 0.418], ["O", "8d", 0.0568, 0.37, 0.8832], ["O", "8d", 0.0967, 0.4118, 0.175], ["O", "8d", 0.1405, 0.0881, 0.9031], ["O", "8d", 0.1754, 0.133, 0.1971], ["O", "8d", 0.2409, 0.1751, 0.4897]], "relaxed_in": "r²SCAN+U (U = 2.5 eV on Fe and 2.7 eV on Mo)", "starting_structure": "a calculated one from the Materials Project"}, "ground_state": {"method": "r²SCAN+U", "program": "dft", "energy_above_hull_meV_per_atom": 0, "band_gap_eV": 2.95, "magnetic_order": "antiferromagnetic"}, "notes_on_the_results": {"notes": ["With 2% less and more volume (steps of 0.02 in ln V), and the shape and atoms relaxed, in the same magnetic order, the pressure changes by +0.63 and −0.69 GPa, which is a bulk modulus of 33.1 GPa. Each 1% of volume changes a by 0.54%, b by 0.17% and c by 0.29%.", "The r²SCAN+U gap changes by +13 meV when squeezed and by −16 meV when stretched, so dE/d ln V is −0.72 eV and dE/dP is 21.8 meV per GPa.", "The least direct gap changes by +6 meV when squeezed and by −11 meV when stretched, so its dE/d ln V is −0.44 eV and its dE/dP is 13.2 meV per GPa. The two sides differ, so that slope is rough.", "The integral of the spin density's size, which is 0.57 μB per atom, changes by −0.06% when squeezed and by +0.07% when stretched, so d ln m/d ln V is 0.03.", "Its elastic constants didn't settle whether the structure is mechanically stable, and these results are for it with its symmetry kept.", "A slope of under 1 eV in the volume is within the method's error, so even its sign is unsure."]}, "run_times": {"this_property": ["r²SCAN+U relaxation in a fixed cell, 6 runs (68 atoms, 36 k-points, spin-polarised): from 3.0 min (4 steps) to 8.6 min (6 steps) on 16 vCPUs, summing to 28 min.", "r²SCAN+U single point with band energies, 3 runs (68 atoms, 36 k-points, spin-polarised): from 2.5 min (bands at 28 k-points) to 7.0 min (bands at 84 k-points) on 16 vCPUs (Intel Xeon), summing to 12 min.", "Together these used 11 vCPU-hours."]}}